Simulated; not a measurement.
{"material": "amorphous Al₁O₁.₂₉N₀.₁₄ on InGaAs₂", "family": "amorphous insulators on silicon, germanium and other cubic channels", "design": {"channel": "InGaAs2", "host": "Al", "guest": "Al", "share": 0.3, "nitrogen": 0.1}, "what": "one periodic stack of amorphous Al₁O₁.₂₉N₀.₁₄ and InGaAs₂(001), with two interfaces", "formula": "Al71Ga24In24As40N11O102", "method": "A stack is periodic, with two abrupt interfaces on InGaAs₂(001), and has no native oxide, interlayer, hydrogen or fixed charge. Both of the channel's faces end in Ga and In. The insulator has just enough extra anions to take the electrons of the faces' cut bonds. The channel is an unstrained, ordered cell of eight atoms, and not a random alloy. The insulator was melted and quenched between the faces by the learned potential PET-MAD, with every mass set to 25 u, under restraints that keep the channel whole, its back bonds free of anions, the anions apart and the film unpolarised. Then r²SCAN relaxed it for up to about eight steps at one k-point, with the channel's inner planes held, and lined up the two sides by the potentials at their atoms. The insulator's edges are medians over 6 cells of the glass alone, which PET-MAD quenched and r²SCAN relaxed. They are from PBE0 with 1/ε∞ of exact exchange, in one snapshot of PET-MAD's zero-point and 300 K vibrations. The channel's edges are HSE06's at r²SCAN's lattice, with the valence edge raised as spin–orbit coupling raises r²SCAN's. The code is our DFT code, but for the channel's lattice and spin–orbit shift and the glass's ε∞, which are VASP's.", "check_against_measurements": {"summary": "This method failed its check, against internal photoemission from one group on 12 channels and photoemission from seven groups on silicon. Between channels, a change in the insulator's conduction edge over the channel's valence edge was 0.68 eV off (root mean square), where 0.5 was allowed and predicting no change gives 0.70. A change of insulator was 0.69 eV off for electrons, against 0.64, and 0.87 for holes, against 0.92. Without silica, both were about twice as far off as predicting no change. Against internal photoemission, the conduction edges of insulators other than silica lay 0.5 eV too low on silicon, on average, and 0.5 eV too high on germanium. Barriers for holes were 0.7 eV too high on average, and Al₂O₃'s and HfO₂'s on silicon 0.9 to 2.3 eV too high. Nine of the alloy channels weren't compared, SiGe among them. The channel's gap, which the barrier for electrons subtracts, is unchecked, as are the density, the permittivity and the bonds.", "properties": {}}, "caveats": ["The potential feels no long-range field, and it sets where the ions near the interface end up, and so the interface's dipole. Melting eight pairs again in r²SCAN moved their mean barriers by up to 0.7 eV, and the standard errors leave that out.", "A stack has a gap if r²SCAN gives it over 0.3 eV at its one k-point. The others are averaged in, and the mean is unsound if they are the majority.", "By our own rule, a cell is partly crystallised if its cations' strongest Bragg peak is over half a perfect crystal's. Glassy ones have 0.15 to 0.4 of it, and some lie between.", "The hybrid's gaps of these glasses can miss those of real films by about 2 eV either way. Silica's is 9.9 eV against a measured 8.9 (Afanas'ev and Stesmans, 2000)."], "against_photoemission": "This very pair wasn't compared. In the check's Al₂O₃ on InGaAs₂, the insulator's conduction edge over the channel's valence edge is 0.27 eV below one group's measured value, and the barrier for holes is 1.33 eV above what follows from that group's gap of the insulator. Nitrogen moves the valence edge, and this design may miss by another amount.", "this_stack": {"electron_barrier_ev": 2.832, "hole_barrier_ev": 3.127, "r2scan_gap_at_one_k_point_ev": 1.403}, "mean_of_all_stacks": {"electron_barrier_ev": 2.822, "hole_barrier_ev": 3.137, "percent_with_a_gap": 100.0}, "partly_crystallised": false, "strongest_bragg_peak_of_the_cations": 0.149, "mean_atom_of_the_channel_faces": {"bonds_to_insulator_anions": 2.062, "bonds_to_insulator_cations": 0.312, "bonds_along_the_face": 0.0, "share_with_under_four_bonds": 0.0}, "largest_force_left_ev_angstrom": 0.069, "quench_ps": 14.1, "structure_from_learned_potential": {"lattice_angstrom": [[11.782, 0.0, 0.0], [0.0, 11.782, 0.0], [0.0, 0.0, 32.413]], "sites_fractional": [["Ga", 0.0145, 0.0236, 0.4672], ["In", 0.2963, 0.3088, 0.4442], ["Ga", 0.9964, 0.5062, 0.4451], ["In", 0.27, 0.7681, 0.4418], ["Ga", 0.5015, 0.9903, 0.4558], ["In", 0.7887, 0.2808, 0.4556], ["Ga", 0.5181, 0.5086, 0.4584], ["In", 0.7094, 0.7243, 0.4639], ["As", 0.1224, 0.3881, 0.4034], ["As", 0.3951, 0.1321, 0.4109], ["As", 0.1015, 0.8804, 0.4125], ["As", 0.398, 0.6211, 0.4067], ["As", 0.6255, 0.3768, 0.4119], ["As", 0.898, 0.129, 0.4131], ["As", 0.6229, 0.8737, 0.4105], ["As", 0.8728, 0.6406, 0.411], ["Ga", 0.0037, 0.2503, 0.3631], ["In", 0.2484, 0.0032, 0.367], ["Ga", 0.999, 0.7549, 0.3646], ["In", 0.2588, 0.511, 0.3599], ["Ga", 0.5078, 0.2515, 0.3643], ["In", 0.7564, 0.004, 0.3659], ["Ga", 0.5062, 0.7552, 0.3631], ["In", 0.7521, 0.5042, 0.3639], ["As", 0.1151, 0.125, 0.318], ["As", 0.385, 0.375, 0.318], ["As", 0.1151, 0.625, 0.318], ["As", 0.385, 0.875, 0.318], ["As", 0.6151, 0.125, 0.318], ["As", 0.885, 0.375, 0.318], ["As", 0.6151, 0.625, 0.318], ["As", 0.885, 0.875, 0.318], ["Ga", 0.0, 0.0, 0.2726], ["In", 0.25, 0.25, 0.2726], ["Ga", 0.0, 0.5, 0.2726], ["In", 0.25, 0.75, 0.2726], ["Ga", 0.5, 0.0, 0.2726], ["In", 0.75, 0.25, 0.2726], ["Ga", 0.5, 0.5, 0.2726], ["In", 0.75, 0.75, 0.2726], ["As", 0.1151, 0.375, 0.2272], ["As", 0.385, 0.125, 0.2272], ["As", 0.1151, 0.875, 0.2272], ["As", 0.385, 0.625, 0.2272], ["As", 0.6151, 0.375, 0.2272], ["As", 0.885, 0.125, 0.2272], ["As", 0.6151, 0.875, 0.2272], ["As", 0.885, 0.625, 0.2272], ["Ga", 0.0, 0.25, 0.1817], ["In", 0.25, 0.0, 0.1817], ["Ga", 0.0, 0.75, 0.1817], ["In", 0.25, 0.5, 0.1817], ["Ga", 0.5, 0.25, 0.1817], ["In", 0.75, 0.0, 0.1817], ["Ga", 0.5, 0.75, 0.1817], ["In", 0.75, 0.5, 0.1817], ["As", 0.1151, 0.125, 0.1363], ["As", 0.385, 0.375, 0.1363], ["As", 0.1151, 0.625, 0.1363], ["As", 0.385, 0.875, 0.1363], ["As", 0.6151, 0.125, 0.1363], ["As", 0.885, 0.375, 0.1363], ["As", 0.6151, 0.625, 0.1363], ["As", 0.885, 0.875, 0.1363], ["Ga", 0.9953, 0.0033, 0.0933], ["In", 0.2441, 0.2589, 0.0894], ["Ga", 0.9996, 0.502, 0.0883], ["In", 0.2468, 0.7547, 0.0917], ["Ga", 0.4974, 0.0003, 0.0911], ["In", 0.7506, 0.2493, 0.0946], ["Ga", 0.4995, 0.5013, 0.093], ["In", 0.7504, 0.7484, 0.088], ["As", 0.1175, 0.3824, 0.0386], ["As", 0.3755, 0.1254, 0.0446], ["As", 0.1153, 0.8894, 0.0504], ["As", 0.3879, 0.6279, 0.0487], ["As", 0.6233, 0.3788, 0.0507], ["As", 0.8779, 0.1255, 0.05], ["As", 0.6125, 0.8825, 0.044], ["As", 0.8848, 0.6213, 0.0395], ["Ga", 0.9864, 0.2439, 0.0017], ["In", 0.231, 0.0176, 0.9967], ["Ga", 0.0169, 0.7545, 0.0046], ["In", 0.2437, 0.539, 0.9978], ["Ga", 0.5221, 0.2357, 0.012], ["In", 0.741, 0.0165, 0.0002], ["Ga", 0.468, 0.7802, 0.0052], ["In", 0.7667, 0.465, 0.9962], ["O", 0.7127, 0.4793, 0.7318], ["O", 0.7643, 0.751, 0.955], ["O", 0.9606, 0.1585, 0.8208], ["Al", 0.896, 0.8687, 0.5395], ["Al", 0.8594, 0.2077, 0.6295], ["O", 0.0367, 0.5706, 0.4968], ["O", 0.654, 0.1196, 0.7326], ["Al", 0.8921, 0.0476, 0.7927], ["Al", 0.8694, 0.7266, 0.7171], ["Al", 0.2397, 0.1333, 0.5184], ["Al", 0.587, 0.5045, 0.7639], ["Al", 0.8401, 0.851, 0.9275], ["Al", 0.5182, 0.294, 0.858], ["Al", 0.7873, 0.1374, 0.7062], ["O", 0.7465, 0.8724, 0.8765], ["O", 0.2958, 0.4117, 0.5645], ["Al", 0.0869, 0.7198, 0.7412], ["O", 0.5236, 0.8877, 0.7514], ["Al", 0.2028, 0.0141, 0.8891], ["O", 0.9832, 0.8221, 0.7177], ["Al", 0.2157, 0.5332, 0.6754], ["Al", 0.6114, 0.7704, 0.7603], ["Al", 0.1684, 0.337, 0.5456], ["Al", 0.222, 0.7487, 0.6533], ["Al", 0.1561, 0.4784, 0.8337], ["Al", 0.3581, 0.8573, 0.5192], ["Al", 0.4475, 0.3884, 0.6952], ["O", 0.9348, 0.4216, 0.7043], ["Al", 0.8623, 0.3689, 0.9201], ["O", 0.7195, 0.3274, 0.9253], ["O", 0.4127, 0.4093, 0.4828], ["Al", 0.5194, 0.1322, 0.709], ["O", 0.9791, 0.0092, 0.8928], ["Al", 0.6183, 0.2298, 0.9366], ["O", 0.9427, 0.7716, 0.8884], ["O", 0.7444, 0.0645, 0.8094], ["O", 0.3674, 0.5166, 0.6954], ["Al", 0.7729, 0.9589, 0.6201], ["O", 0.8813, 0.5169, 0.9137], ["O", 0.0948, 0.0171, 0.7568], ["O", 0.8958, 0.3508, 0.9749], ["Al", 0.4493, 0.0686, 0.5453], ["Al", 0.1733, 0.1562, 0.7547], ["Al", 0.4577, 0.9969, 0.784], ["Al", 0.4728, 0.0428, 0.8791], ["Al", 0.9463, 0.5647, 0.7999], ["N", 0.3076, 0.9916, 0.5423], ["O", 0.9676, 0.852, 0.9646], ["Al", 0.6465, 0.2776, 0.6448], ["Al", 0.6819, 0.9446, 0.8337], ["Al", 0.5532, 0.5472, 0.6173], ["O", 0.6235, 0.531, 0.9601], ["Al", 0.6825, 0.7597, 0.6679], ["N", 0.1709, 0.948, 0.9401], ["O", 0.1929, 0.1458, 0.6998], ["N", 0.5602, 0.4085, 0.6554], ["O", 0.0441, 0.9953, 0.6689], ["O", 0.1631, 0.6631, 0.6984], ["O", 0.7247, 0.7627, 0.725], ["O", 0.9522, 0.6415, 0.7528], ["O", 0.9353, 0.2774, 0.8897], ["Al", 0.1145, 0.1201, 0.6495], ["O", 0.447, 0.5865, 0.5776], ["Al", 0.8398, 0.3874, 0.7416], ["O", 0.1667, 0.6079, 0.5647], ["Al", 0.9341, 0.4732, 0.5253], ["Al", 0.2439, 0.2053, 0.8438], ["Al", 0.3, 0.5586, 0.5827], ["O", 0.5301, 0.6432, 0.7484], ["O", 0.1492, 0.9227, 0.8483], ["Al", 0.8065, 0.1044, 0.5416], ["O", 0.0961, 0.0186, 0.5966], ["Al", 0.6307, 0.9104, 0.5359], ["Al", 0.1859, 0.9376, 0.7923], ["O", 0.2856, 0.2882, 0.7611], ["O", 0.777, 0.2661, 0.6756], ["O", 0.6675, 0.8041, 0.8092], ["O", 0.5254, 0.4267, 0.8869], ["O", 0.0137, 0.7931, 0.5246], ["O", 0.7285, 0.2618, 0.6], ["Al", 0.3941, 0.8916, 0.7192], ["Al", 0.3254, 0.1322, 0.6762], ["Al", 0.3287, 0.5926, 0.8998], ["Al", 0.6549, 0.6682, 0.9406], ["N", 0.8938, 0.8718, 0.5995], ["Al", 0.7439, 0.7362, 0.8498], ["O", 0.4565, 0.0242, 0.5984], ["Al", 0.9316, 0.6176, 0.8798], ["N", 0.5568, 0.0226, 0.5084], ["Al", 0.0553, 0.534, 0.5911], ["O", 0.3678, 0.5184, 0.9463], ["Al", 0.6837, 0.1843, 0.7822], ["O", 0.8313, 0.9968, 0.9473], ["Al", 0.0402, 0.3761, 0.6729], ["Al", 0.5658, 0.5584, 0.8623], ["O", 0.555, 0.3654, 0.5529], ["O", 0.7528, 0.8283, 0.5189], ["O", 0.5861, 0.1442, 0.6567], ["Al", 0.0047, 0.9949, 0.9488], ["O", 0.8016, 0.2496, 0.7578], ["O", 0.5018, 0.3113, 0.9607], ["O", 0.3358, 0.85, 0.9893], ["O", 0.3273, 0.9365, 0.7676], ["O", 0.2263, 0.107, 0.803], ["O", 0.2589, 0.5085, 0.8678], ["Al", 0.5038, 0.4503, 0.9423], ["O", 0.8447, 0.6388, 0.8325], ["O", 0.0695, 0.2695, 0.7571], ["Al", 0.997, 0.1545, 0.8751], ["O", 0.3649, 0.7633, 0.6949], ["O", 0.1483, 0.6889, 0.9781], ["Al", 0.0361, 0.9074, 0.6238], ["O", 0.2155, 0.2889, 0.4983], ["N", 0.9294, 0.0197, 0.5187], ["O", 0.8331, 0.7094, 0.6632], ["O", 0.5362, 0.9979, 0.8307], ["O", 0.4624, 0.1354, 0.7633], ["Al", 0.6964, 0.3264, 0.552], ["O", 0.0695, 0.7626, 0.6337], ["O", 0.1522, 0.0745, 0.4807], ["Al", 0.6785, 0.5018, 0.6779], ["O", 0.2604, 0.8741, 0.629], ["O", 0.6536, 0.6116, 0.5814], ["O", 0.1319, 0.3273, 0.8328], ["O", 0.2529, 0.7449, 0.5085], ["O", 0.7175, 0.0066, 0.5695], ["O", 0.0972, 0.4825, 0.6384], ["O", 0.5885, 0.2684, 0.8108], ["Al", 0.1133, 0.6891, 0.5218], ["N", 0.6495, 0.8941, 0.6451], ["O", 0.4951, 0.3903, 0.7489], ["O", 0.7678, 0.4859, 0.6369], ["O", 0.3881, 0.8822, 0.4667], ["O", 0.4151, 0.244, 0.6921], ["Al", 0.0013, 0.9687, 0.7193], ["O", 0.6247, 0.1432, 0.9808], ["O", 0.0495, 0.121, 0.975], ["N", 0.5934, 0.6116, 0.4917], ["O", 0.384, 0.2002, 0.5336], ["Al", 0.0009, 0.8897, 0.8574], ["O", 0.3326, 0.0795, 0.8737], ["O", 0.881, 0.0463, 0.7367], ["O", 0.0348, 0.5621, 0.8455], ["O", 0.9068, 0.4048, 0.477], ["O", 0.4805, 0.9167, 0.9042], ["O", 0.1733, 0.4032, 0.699], ["Al", 0.418, 0.348, 0.5337], ["O", 0.8223, 0.0719, 0.6536], ["N", 0.4274, 0.0149, 0.6873], ["Al", 0.7864, 0.5416, 0.5887], ["Al", 0.2265, 0.8048, 0.9547], ["O", 0.012, 0.2389, 0.6485], ["O", 0.7467, 0.223, 0.5161], ["O", 0.5086, 0.8051, 0.5416], ["O", 0.1394, 0.1931, 0.557], ["O", 0.6089, 0.5264, 0.8144], ["O", 0.3816, 0.2794, 0.8353], ["Al", 0.0011, 0.2972, 0.8045], ["O", 0.5234, 0.7342, 0.9533], ["O", 0.9049, 0.158, 0.5798], ["O", 0.5483, 0.174, 0.8919], ["Al", 0.4459, 0.7791, 0.9094], ["O", 0.2784, 0.6147, 0.6332], ["Al", 0.4534, 0.6434, 0.6989], ["O", 0.7967, 0.4402, 0.5481], ["Al", 0.5513, 0.657, 0.543], ["Al", 0.4255, 0.2761, 0.7807], ["Al", 0.174, 0.3824, 0.7521], ["O", 0.9214, 0.9164, 0.8139], ["Al", 0.5366, 0.0012, 0.6434], ["O", 0.0434, 0.4119, 0.5574], ["Al", 0.0271, 0.0952, 0.558], ["O", 0.259, 0.1206, 0.6283], ["O", 0.4547, 0.6516, 0.8769], ["Al", 0.2941, 0.9925, 0.5996], ["N", 0.9238, 0.6063, 0.5821], ["O", 0.9122, 0.4195, 0.7913], ["Al", 0.9254, 0.725, 0.6184], ["O", 0.2995, 0.736, 0.9151], ["N", 0.5838, 0.6342, 0.666], ["O", 0.1445, 0.1534, 0.8823], ["O", 0.6682, 0.6496, 0.8857], ["O", 0.1504, 0.7966, 0.7785], ["O", 0.1487, 0.5051, 0.7801]]}, "structure_after_r2scan": {"lattice_angstrom": [[11.782, 0.0, 0.0], [0.0, 11.782, 0.0], [0.0, 0.0, 32.413]], "sites_fractional": [["Ga", 0.0052, 0.015, 0.4667], ["In", 0.2914, 0.3028, 0.4455], ["Ga", 0.9907, 0.5008, 0.445], ["In", 0.2628, 0.7613, 0.4412], ["Ga", 0.496, 0.9827, 0.4565], ["In", 0.783, 0.2756, 0.4563], ["Ga", 0.5113, 0.5007, 0.4589], ["In", 0.704, 0.7158, 0.4641], ["As", 0.1193, 0.3828, 0.4044], ["As", 0.3919, 0.1285, 0.4114], ["As", 0.0965, 0.876, 0.4118], ["As", 0.3946, 0.6168, 0.4069], ["As", 0.6202, 0.3713, 0.4123], ["As", 0.8949, 0.1277, 0.4127], ["As", 0.6201, 0.869, 0.4107], ["As", 0.8701, 0.6384, 0.4111], ["Ga", 0.0015, 0.2486, 0.3632], ["In", 0.2456, 0.0011, 0.3676], ["Ga", 0.9964, 0.751, 0.3638], ["In", 0.2545, 0.5068, 0.3605], ["Ga", 0.5038, 0.2485, 0.3644], ["In", 0.7538, 0.0018, 0.3665], ["Ga", 0.5033, 0.7521, 0.3634], ["In", 0.7489, 0.5005, 0.3648], ["As", 0.1151, 0.125, 0.318], ["As", 0.385, 0.375, 0.318], ["As", 0.1151, 0.625, 0.318], ["As", 0.385, 0.875, 0.318], ["As", 0.6151, 0.125, 0.318], ["As", 0.885, 0.375, 0.318], ["As", 0.6151, 0.625, 0.318], ["As", 0.885, 0.875, 0.318], ["Ga", 0.0, 0.0, 0.2726], ["In", 0.25, 0.25, 0.2726], ["Ga", 0.0, 0.5, 0.2726], ["In", 0.25, 0.75, 0.2726], ["Ga", 0.5, 0.0, 0.2726], ["In", 0.75, 0.25, 0.2726], ["Ga", 0.5, 0.5, 0.2726], ["In", 0.75, 0.75, 0.2726], ["As", 0.1151, 0.375, 0.2272], ["As", 0.385, 0.125, 0.2272], ["As", 0.1151, 0.875, 0.2272], ["As", 0.385, 0.625, 0.2272], ["As", 0.6151, 0.375, 0.2272], ["As", 0.885, 0.125, 0.2272], ["As", 0.6151, 0.875, 0.2272], ["As", 0.885, 0.625, 0.2272], ["Ga", 0.0, 0.25, 0.1817], ["In", 0.25, 0.0, 0.1817], ["Ga", 0.0, 0.75, 0.1817], ["In", 0.25, 0.5, 0.1817], ["Ga", 0.5, 0.25, 0.1817], ["In", 0.75, 0.0, 0.1817], ["Ga", 0.5, 0.75, 0.1817], ["In", 0.75, 0.5, 0.1817], ["As", 0.1151, 0.125, 0.1363], ["As", 0.385, 0.375, 0.1363], ["As", 0.1151, 0.625, 0.1363], ["As", 0.385, 0.875, 0.1363], ["As", 0.6151, 0.125, 0.1363], ["As", 0.885, 0.375, 0.1363], ["As", 0.6151, 0.625, 0.1363], ["As", 0.885, 0.875, 0.1363], ["Ga", 0.9982, 0.0007, 0.0929], ["In", 0.2463, 0.2549, 0.0885], ["Ga", 0.0022, 0.496, 0.0881], ["In", 0.2512, 0.75, 0.0915], ["Ga", 0.4987, 0.9983, 0.0906], ["In", 0.7488, 0.252, 0.0931], ["Ga", 0.5069, 0.4949, 0.0912], ["In", 0.7514, 0.7457, 0.0879], ["As", 0.1127, 0.3716, 0.0367], ["As", 0.3788, 0.1209, 0.043], ["As", 0.1173, 0.884, 0.0495], ["As", 0.3887, 0.6193, 0.0477], ["As", 0.6344, 0.3841, 0.0448], ["As", 0.8749, 0.1184, 0.05], ["As", 0.6103, 0.875, 0.0435], ["As", 0.8868, 0.6145, 0.0396], ["Ga", 0.9785, 0.2293, 0.9991], ["In", 0.2384, 0.0032, 0.9949], ["Ga", 0.0184, 0.7449, 0.005], ["In", 0.2436, 0.5268, 0.9975], ["Ga", 0.5289, 0.2323, 0.0113], ["In", 0.7401, 0.0076, 0.9998], ["Ga", 0.4675, 0.7695, 0.0038], ["In", 0.7868, 0.4732, 0.9851], ["O", 0.6963, 0.4568, 0.731], ["O", 0.7637, 0.7234, 0.9534], ["O", 0.9515, 0.1287, 0.8194], ["Al", 0.8899, 0.8576, 0.5392], ["Al", 0.8458, 0.1887, 0.63], ["O", 0.0314, 0.5629, 0.4963], ["O", 0.6386, 0.0988, 0.7324], ["Al", 0.88, 0.022, 0.7911], ["Al", 0.8549, 0.7063, 0.7155], ["Al", 0.2313, 0.1227, 0.5175], ["Al", 0.5717, 0.4845, 0.7624], ["Al", 0.8348, 0.8304, 0.9272], ["Al", 0.5083, 0.275, 0.8565], ["Al", 0.7722, 0.1198, 0.7063], ["O", 0.7382, 0.8527, 0.8748], ["O", 0.2855, 0.3981, 0.5651], ["Al", 0.0704, 0.7037, 0.7399], ["O", 0.5096, 0.8668, 0.7502], ["Al", 0.1924, 0.9936, 0.8875], ["O", 0.9685, 0.804, 0.7149], ["Al", 0.2021, 0.5147, 0.6759], ["Al", 0.5976, 0.7492, 0.759], ["Al", 0.1576, 0.3234, 0.5459], ["Al", 0.2092, 0.7286, 0.6537], ["Al", 0.1448, 0.4571, 0.836], ["Al", 0.3539, 0.8476, 0.5182], ["Al", 0.4344, 0.3675, 0.694], ["O", 0.9147, 0.4088, 0.7056], ["Al", 0.8533, 0.3425, 0.9134], ["O", 0.7155, 0.292, 0.9141], ["O", 0.4073, 0.4004, 0.4842], ["Al", 0.5049, 0.1116, 0.7083], ["O", 0.9699, 0.9869, 0.8918], ["Al", 0.6109, 0.2096, 0.9337], ["O", 0.9329, 0.7505, 0.8879], ["O", 0.7331, 0.0415, 0.808], ["O", 0.3532, 0.4953, 0.6941], ["Al", 0.765, 0.9403, 0.62], ["O", 0.8633, 0.4959, 0.9154], ["O", 0.0812, 0.9969, 0.7541], ["O", 0.8901, 0.3277, 0.9678], ["Al", 0.4376, 0.0565, 0.5468], ["Al", 0.1537, 0.1398, 0.7562], ["Al", 0.4432, 0.9773, 0.7827], ["Al", 0.4615, 0.0241, 0.8771], ["Al", 0.9509, 0.5404, 0.7987], ["N", 0.298, 0.9812, 0.5399], ["O", 0.9643, 0.8345, 0.9634], ["Al", 0.6322, 0.2556, 0.6437], ["Al", 0.6689, 0.9233, 0.8327], ["Al", 0.5434, 0.5249, 0.6155], ["O", 0.6209, 0.5133, 0.9549], ["Al", 0.6681, 0.7389, 0.6659], ["N", 0.1658, 0.933, 0.9394], ["O", 0.1816, 0.1337, 0.702], ["N", 0.5472, 0.3873, 0.6539], ["O", 0.035, 0.982, 0.6653], ["O", 0.1522, 0.6454, 0.6989], ["O", 0.7099, 0.7414, 0.7232], ["O", 0.939, 0.6238, 0.7517], ["O", 0.9316, 0.2683, 0.8765], ["Al", 0.0991, 0.116, 0.656], ["O", 0.4365, 0.5723, 0.5764], ["Al", 0.8245, 0.3686, 0.7438], ["O", 0.1584, 0.5975, 0.5643], ["Al", 0.9246, 0.469, 0.5258], ["Al", 0.2336, 0.1847, 0.843], ["Al", 0.2901, 0.5452, 0.5824], ["O", 0.5146, 0.6233, 0.7465], ["O", 0.1372, 0.9019, 0.847], ["Al", 0.7977, 0.0927, 0.5423], ["O", 0.097, 0.9797, 0.5853], ["Al", 0.623, 0.8989, 0.5364], ["Al", 0.1719, 0.9185, 0.7906], ["O", 0.2661, 0.2759, 0.7619], ["O", 0.7612, 0.2468, 0.6748], ["O", 0.6574, 0.7841, 0.8073], ["O", 0.516, 0.4094, 0.8843], ["O", 0.0071, 0.7834, 0.5228], ["O", 0.7171, 0.2401, 0.599], ["Al", 0.3808, 0.8708, 0.7183], ["Al", 0.3111, 0.1106, 0.6754], ["Al", 0.3247, 0.5772, 0.898], ["Al", 0.6481, 0.6523, 0.937], ["N", 0.8899, 0.8582, 0.5989], ["Al", 0.7411, 0.7186, 0.8465], ["O", 0.4379, 0.0091, 0.5989], ["Al", 0.9165, 0.5965, 0.8798], ["N", 0.5469, 0.0111, 0.5098], ["Al", 0.0465, 0.5236, 0.5909], ["O", 0.3624, 0.5023, 0.9445], ["Al", 0.6711, 0.1626, 0.7819], ["O", 0.8233, 0.9754, 0.9465], ["Al", 0.02, 0.3677, 0.6738], ["Al", 0.5608, 0.5408, 0.8604], ["O", 0.5467, 0.3564, 0.5553], ["O", 0.7453, 0.8174, 0.5188], ["O", 0.5723, 0.1231, 0.6563], ["Al", 0.0003, 0.9769, 0.9479], ["O", 0.7868, 0.2285, 0.7566], ["O", 0.5009, 0.2966, 0.9584], ["O", 0.3367, 0.8402, 0.9862], ["O", 0.3133, 0.9146, 0.7666], ["O", 0.2115, 0.0863, 0.8022], ["O", 0.257, 0.4973, 0.8638], ["Al", 0.4984, 0.4345, 0.9398], ["O", 0.8426, 0.6196, 0.8307], ["O", 0.0485, 0.2509, 0.7605], ["Al", 0.9866, 0.13, 0.8732], ["O", 0.3528, 0.7449, 0.6916], ["O", 0.1482, 0.6769, 0.9785], ["Al", 0.0446, 0.8841, 0.6212], ["O", 0.2065, 0.278, 0.4985], ["N", 0.9179, 0.0097, 0.5174], ["O", 0.8194, 0.6914, 0.6612], ["O", 0.5241, 0.9779, 0.8287], ["O", 0.4441, 0.1164, 0.7621], ["Al", 0.6874, 0.3126, 0.5524], ["O", 0.0565, 0.7355, 0.6333], ["O", 0.1424, 0.0673, 0.4796], ["Al", 0.6665, 0.4791, 0.6769], ["O", 0.2269, 0.8604, 0.6292], ["O", 0.6438, 0.5966, 0.5808], ["O", 0.1261, 0.3074, 0.8329], ["O", 0.2476, 0.7351, 0.5075], ["O", 0.7103, 0.9927, 0.5699], ["O", 0.0823, 0.468, 0.6385], ["O", 0.5778, 0.2485, 0.8097], ["Al", 0.1077, 0.6801, 0.5211], ["N", 0.637, 0.8739, 0.6424], ["O", 0.4791, 0.3703, 0.7481], ["O", 0.7553, 0.4659, 0.6355], ["O", 0.3834, 0.8725, 0.4653], ["O", 0.4001, 0.2235, 0.6909], ["Al", 0.9873, 0.9506, 0.7159], ["O", 0.6254, 0.1334, 0.98], ["O", 0.0359, 0.1085, 0.9707], ["N", 0.5878, 0.6031, 0.4915], ["O", 0.3761, 0.1898, 0.534], ["Al", 0.9898, 0.8672, 0.856], ["O", 0.321, 0.0573, 0.8712], ["O", 0.8677, 0.0257, 0.7352], ["O", 0.0228, 0.5334, 0.8502], ["O", 0.8968, 0.4033, 0.4764], ["O", 0.4759, 0.9005, 0.9031], ["O", 0.1511, 0.3905, 0.7013], ["Al", 0.4102, 0.3371, 0.5352], ["O", 0.8095, 0.0535, 0.6542], ["N", 0.4127, 0.9944, 0.6865], ["Al", 0.7757, 0.5258, 0.5882], ["Al", 0.2241, 0.7907, 0.9536], ["O", 0.9959, 0.2277, 0.6509], ["O", 0.7395, 0.2114, 0.5159], ["O", 0.4998, 0.7933, 0.5411], ["O", 0.1295, 0.1787, 0.557], ["O", 0.6004, 0.5107, 0.8121], ["O", 0.3706, 0.2587, 0.8344], ["Al", 0.9817, 0.2774, 0.811], ["O", 0.5205, 0.7197, 0.952], ["O", 0.8997, 0.1388, 0.5813], ["O", 0.5335, 0.1543, 0.8905], ["Al", 0.4408, 0.7632, 0.9085], ["O", 0.2657, 0.5965, 0.6331], ["Al", 0.44, 0.6227, 0.6967], ["O", 0.7871, 0.4253, 0.5475], ["Al", 0.5427, 0.6455, 0.5431], ["Al", 0.4074, 0.2575, 0.7792], ["Al", 0.1492, 0.3644, 0.7541], ["O", 0.9099, 0.891, 0.8124], ["Al", 0.522, 0.9809, 0.6421], ["O", 0.0348, 0.4023, 0.5565], ["Al", 0.0195, 0.0771, 0.5567], ["O", 0.233, 0.1021, 0.6293], ["O", 0.4524, 0.6354, 0.8765], ["Al", 0.2579, 0.9781, 0.5959], ["N", 0.9124, 0.5915, 0.5796], ["O", 0.8952, 0.3988, 0.7933], ["Al", 0.9125, 0.7107, 0.6171], ["O", 0.2946, 0.72, 0.9138], ["N", 0.571, 0.6119, 0.6643], ["O", 0.133, 0.1329, 0.8815], ["O", 0.6655, 0.6319, 0.8825], ["O", 0.1344, 0.7776, 0.7776], ["O", 0.1122, 0.4875, 0.7826]]}, "definitions": "The barrier for holes is the channel's valence edge less the insulator's, and that for electrons is the insulator's conduction edge less the channel's. By our own rule, the glass's valence edge passes over one filled level for every 20 anions, which in oxides usually puts it 0.2 to 0.7 eV under the highest, and with nitrogen can put it further. Its conduction edge passes over up to as many empty levels that are spread over fewer than ten atoms.", "run_times": ["r²SCAN and HSE06 on the channel's crystal in our DFT code (8 atoms): 279 s on 16 vCPUs (AMD EPYC).", "melt, quench and vibrations of the glass with PET-MAD, 6 runs (124 atoms): 1,336 to 3,092 s each on 4 vCPUs (AMD EPYC, Intel Xeon).", "r²SCAN relaxation of the glass in our DFT code, 6 runs (124 atoms): 96 to 401 s each on 16 vCPUs (AMD EPYC, Intel Xeon).", "levels of the glass in our DFT code, once with HSE06 and twice with dielectric-dependent PBE0, 6 runs (124 atoms): 102 to 258 s each on 16 vCPUs (AMD EPYC, Intel Xeon).", "melt and quench of the insulator on the channel with PET-MAD, 10 runs (272 atoms): 821 to 1,471 s each on 16 vCPUs (AMD EPYC, Intel Xeon).", "r²SCAN relaxation of the stack in our DFT code, 10 runs (272 atoms): 190 to 401 s each on 16 vCPUs (AMD EPYC)."]}